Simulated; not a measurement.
{"subject": "Diffusion of Te along the coincidence interface of Cu(111) with Ti-terminated TiN(111)", "series": ["Solutes and the host's own atoms diffusing along the coincidence interface of Cu(111) with Ti-terminated TiN(111), in which the moving element changes", "Diffusion of Te along interfaces of Cu (fcc), in which the liner or cap changes"], "method": "Plane-wave PAW r²SCAN, at a cutoff of 510 eV, with no spin–orbit coupling, zero-point energy, tunnelling or entropy. The periodic cell has 147 sites and one defect, 8.8 Å from its images. Its size is fixed, as are the atoms at its second interface, 14.7 Å away through the Cu and 9.6 Å on the other side. The perfect crystal's cell has 108 sites, and meshes that are about as dense. A learned potential proposed the defect's forms and the hops between them, some of several atoms at once, from 4.5 Å into the Cu, where heights are negative, to 1.0 Å beyond the interface. The guest wasn't tried on the sites of the TiN or inside that, where it may lie lower. An optimiser of ours then relaxed on r²SCAN's forces the forms that might be lowest, and the forms and saddles of the lowest routes, aiming at 0.03 eV/Å, on 6 k-points and with a Gaussian smearing of 0.25 eV. Those runs had no spin. It passed by those of the host's hops that the potential, corrected by the case's DFT results, put about 0.3 eV or more under their route's top. Hops in which atoms pass from site to site in a ring round the cell were left out. Each relaxed hop was traced from end to end, in steps that move no atom by more than about 1 Å, so a short one may have no points but its ends and its top. No frequencies were calculated. Each energy is a single point on 35 k-points, with a search for lower electronic states, extrapolated from a smearing of 0.15 eV. There the program solves a few k-points and interpolates to the rest, and the search's trials take a coarser mesh. The other methods are such single points on r²SCAN's deciding structures, on 35 k-points, scaled to their own volume of Cu: PBEsol (480 eV, lengths × 0.9964) and RPBE (480 eV, lengths × 1.0269). Lengths, charges and moments are r²SCAN's. A route is a chain of hops that carries Te on without end, at least partly along the named direction, and its migration barrier is its highest point over that defect's lowest form. A guest and its vacancy or extra atom travel together, within about half the cell's width, so routes on which they part are left out. Each activation energy counts from the lowest state in its own cell, so where the interface binds the mover it can have a higher one than the crystal and still carry more. An activation energy adds the cost of forming that defect from the lowest state of Te in the same cell, with the host's atoms taken from or given to the perfect crystal.", "known_errors": "In random cases without a gap, a second search, twice as hard and on another potential, changed the easiest direction's value by 0.03 eV on average (2% of the mean value), and by over 0.1 eV in 4 of 32, and the other direction's by 0.02 eV on average (1% of the mean value), and by over 0.1 eV in 3 of 32. In tests, mostly of metals' grain boundaries, a new search in a cell of about twice the area changed the easiest direction's value by 0.15 eV on average (8% of the mean value), and by over 0.1 eV in 7 of 12, and the other direction's by 0.13 eV on average (6% of the mean value), and by over 0.1 eV in 3 of 11. One ordered boundary or interface at 0 K isn't a real one, which is more disordered and has many routes.", "lab_check": "This sort missed its lab check, of activation energies along wires' interfaces. Differences between liners or caps were off by 0.39 eV, or 128% of their measured size. Real liners and caps are often amorphous, and ours are crystals.", "clean_interface": {"method": "r²SCAN", "surface_cells_of_wire_and_partner": [4, 3], "angle_between_their_shortest_lattice_vectors_deg": 30.0, "wire_strain_percent": 0, "partner_principal_strains_percent": [-2.4, -2.4], "wire_thickness_A": 14.7, "partner_thickness_A": 9.6, "wire_atoms_in_a_full_layer": 12, "wire_atoms_added_at_the_interface": 0, "wires_outer_layers": [{"atoms": 12, "spacing_from_the_partners_first_layer_A": 2.27}], "pairs_across_the_interface": {"Cu-N": {"shortest_A": 3.52}, "Cu-Ti": {"shortest_A": 2.5, "within_3.5_A": {"pairs_per_nm2": 54.2, "mean_A": 2.87}}}, "work_of_separation_J_m2": 3.65, "work_of_parting_one_layer_within_the_wire_J_m2": 3.0, "found_by": "learned potentials' searches over translations and the number of the wire's atoms, with the lowest forms relaxed in r²SCAN. The orientation and termination were chosen, and the interface was kept sharp."}, "doubts": ["Some of these results are doubtful; see the notes after them."], "in_the_perfect_crystal": [{"defect": "Te on a site", "searched": {"PET-MAD": {"starts": 5, "forms": 1}, "r²SCAN": {"forms": 1}}, "forms": [{"form": "A", "Te": {"neighbours_A": {"Cu": [2.63, 2.63, 2.63, 2.63, 2.64, 2.64, 2.64, 2.64, 2.64, 2.64, 2.64, 2.64]}, "next_atom_beyond_those_A": 3.61, "Voronoi_volume_A3": 13.0, "from_the_nearest_Cu_site_A": 0.0, "Bader_charge_e": -0.15}, "over_the_lowest_form_eV": {"r²SCAN": 0.0}}], "lowest_form_over_the_lowest_state_of_Te_here_eV": {"r²SCAN": 0.0, "PBEsol": 0.0, "RPBE": 0.0}}, {"defect": "Te in place of Cu, with one Cu vacancy", "searched": {"PET-MAD": {"starts": 20, "forms": 5, "paths": 9}, "r²SCAN": {"forms": 2, "paths": 2, "further_tops_looked_at": 2}}, "forms": [{"form": "A", "Te": {"neighbours_A": {"Cu": [2.57, 2.57, 2.57, 2.57, 2.63, 2.63, 2.71, 2.72, 2.72, 2.72, 2.76]}, "next_atom_beyond_those_A": 3.43, "Voronoi_volume_A3": 14.4, "from_the_nearest_Cu_site_A": 0.22, "Bader_charge_e": -0.14}, "emptiest_Cu_site_before_it_was_emptied": {"neighbours_A": {"Cu": [2.53, 2.53, 2.53, 2.53, 2.53, 2.53, 2.53, 2.53, 2.53, 2.53, 2.53, 2.53]}, "next_atom_beyond_those_A": 3.58, "Voronoi_volume_A3": 11.4}, "nearest_atom_to_that_site_now_A": 2.31, "Te_to_that_A": 2.31, "over_the_lowest_form_eV": {"r²SCAN": 0.0}}, {"form": "B", "Te": {"neighbours_A": {"Cu": [2.62, 2.63, 2.63, 2.63, 2.63, 2.64, 2.64, 2.65, 2.65, 2.65, 2.65, 2.65]}, "next_atom_beyond_those_A": 3.59, "Voronoi_volume_A3": 13.0, "from_the_nearest_Cu_site_A": 0.02, "Bader_charge_e": -0.15}, "emptiest_Cu_site_before_it_was_emptied": {"neighbours_A": {"Cu": [2.53, 2.53, 2.53, 2.53, 2.53, 2.53, 2.53, 2.53, 2.53, 2.53, 2.53, 2.53]}, "next_atom_beyond_those_A": 3.58, "Voronoi_volume_A3": 11.4}, "nearest_atom_to_that_site_now_A": 2.42, "Te_to_that_A": 4.36, "over_the_lowest_form_eV": {"r²SCAN": 0.55}}], "lowest_form_over_the_lowest_state_of_Te_here_eV": {"r²SCAN": 0.6, "PBEsol": 0.73, "RPBE": 0.54}, "main_hops": [{"hop": 1, "between_forms": ["A", "A"], "atoms_that_move_A": [["Te", 2.1]], "Te_at_the_top": {"neighbours_A": {"Cu": [2.46, 2.46, 2.46, 2.47, 2.82, 2.82, 2.82, 2.82]}, "next_atom_beyond_those_A": 3.35, "Voronoi_volume_A3": 15.9, "Bader_charge_e": -0.1}, "top_over_its_two_ends_eV": {"r²SCAN": [0.47, 0.47]}, "top_over_the_lowest_form_eV": {"r²SCAN": 0.47}}, {"hop": 2, "between_forms": ["A", "B"], "atoms_that_move_A": [["Cu", 2.41]], "Cu_at_the_top": {"neighbours_A": {"Cu": [2.33, 2.34, 2.35, 2.37]}, "next_atom_beyond_those_A": 2.67, "Voronoi_volume_A3": 14.6, "Bader_charge_e": 0.08}, "top_over_its_two_ends_eV": {"r²SCAN": [0.93, 0.39]}, "top_over_the_lowest_form_eV": {"r²SCAN": 0.93}}], "lowest_route_in_any_direction": {"hops_in_a_repeat": 7, "repeat_A": 2.53, "highest_hop": 2, "migration_barrier_eV": {"r²SCAN": 0.93, "PBEsol": 0.93, "RPBE": 0.79}}}, {"defect": "Te as an interstitial, or on a site beside an interstitial Cu atom", "not_calculated": "The learned potential put this defect's forms, and any routes that it found, over 1 eV above another's."}], "at_the_interface": [{"defect": "Te on a site", "searched": {"PET-MAD": {"starts": 20, "forms": 4}, "r²SCAN": {"forms": 2}}, "forms": [{"form": "A", "Te": {"height_A": -1.07, "neighbours_A": {"Cu": [2.53, 2.53, 2.53, 2.72, 2.72, 2.72, 2.72, 2.73, 2.73], "Ti": [2.79, 2.8, 2.8]}, "next_atom_beyond_those_A": 3.68, "Voronoi_volume_A3": 13.7, "from_the_nearest_Cu_site_A": 0.01}, "over_the_lowest_form_eV": {"r²SCAN": 0.0}}, {"form": "B", "Te": {"height_A": -1.1, "neighbours_A": {"Cu": [2.47, 2.6, 2.64, 2.67, 2.68, 2.69, 2.69, 2.78, 2.79], "Ti": [2.61, 2.99, 3.01]}, "next_atom_beyond_those_A": 3.46, "Voronoi_volume_A3": 14.0, "from_the_nearest_Cu_site_A": 0.2}, "over_the_lowest_form_eV": {"r²SCAN": 0.02}}], "lowest_form_over_the_lowest_state_of_Te_here_eV": {"r²SCAN": 0.0, "PBEsol": 0.0, "RPBE": 0.0}}, {"defect": "Te in place of Cu, with one Cu vacancy", "searched": {"PET-MAD": {"starts": 96, "forms": 64, "paths": 159}, "r²SCAN": {"forms": 11, "paths": 12, "further_tops_looked_at": 7}}, "forms": [{"form": "A", "Te": {"height_A": -1.05, "neighbours_A": {"Cu": [2.6, 2.6, 2.6, 2.61, 2.61, 2.72, 2.87, 2.94], "Ti": [2.71, 2.72, 3.07]}, "next_atom_beyond_those_A": 3.43, "Voronoi_volume_A3": 15.4, "from_the_nearest_Cu_site_A": 0.51, "Bader_charge_e": -0.62}, "emptiest_Cu_site_before_it_was_emptied": {"height_A": -1.16, "neighbours_A": {"Cu": [2.4, 2.49, 2.53, 2.53, 2.54, 2.54, 2.54, 2.59, 2.66], "Ti": [2.5]}, "next_atom_beyond_those_A": 3.12, "Voronoi_volume_A3": 12.5}, "nearest_atom_to_that_site_now_A": 1.9, "Te_to_that_A": 1.9, "over_the_lowest_form_eV": {"r²SCAN": 0.0}}, {"form": "B", "Te": {"height_A": -1.05, "neighbours_A": {"Cu": [2.48, 2.55, 2.6, 2.73, 2.82, 2.9], "Ti": [2.68, 2.81, 2.86]}, "next_atom_beyond_those_A": 3.24, "Voronoi_volume_A3": 16.5, "from_the_nearest_Cu_site_A": 1.27, "Bader_charge_e": -0.65}, "emptiest_Cu_site_before_it_was_emptied": {"height_A": -1.16, "neighbours_A": {"Cu": [2.4, 2.49, 2.53, 2.53, 2.54, 2.54, 2.54, 2.59, 2.66], "Ti": [2.5]}, "next_atom_beyond_those_A": 3.12, "Voronoi_volume_A3": 12.5}, "nearest_atom_to_that_site_now_A": 1.49, "Te_to_that_A": 1.49, "host_atoms_well_off_their_sites": 1, "over_the_lowest_form_eV": {"r²SCAN": 0.1}}, {"form": "C", "Te": {"height_A": -1.12, "neighbours_A": {"Cu": [2.53, 2.55, 2.58, 2.61, 2.67, 2.79, 2.85, 2.93, 3.04], "Ti": [2.56, 3.06, 3.12]}, "next_atom_beyond_those_A": 3.33, "Voronoi_volume_A3": 14.6, "from_the_nearest_Cu_site_A": 0.09, "Bader_charge_e": -0.46}, "emptiest_Cu_site_before_it_was_emptied": {"height_A": -1.16, "neighbours_A": {"Cu": [2.4, 2.49, 2.53, 2.53, 2.54, 2.54, 2.54, 2.59, 2.66], "Ti": [2.5]}, "next_atom_beyond_those_A": 3.12, "Voronoi_volume_A3": 12.5}, "nearest_atom_to_that_site_now_A": 1.87, "Te_to_that_A": 5.01, "over_the_lowest_form_eV": {"r²SCAN": 0.67}}], "main_hops": [{"hop": 1, "between_forms": ["C", "B"], "atoms_that_move_A": [["Cu", 2.33], ["Te", 1.35], ["Cu", 0.97], ["Cu", 0.97], ["Cu", 0.87]], "Te_at_the_top": {"height_A": -1.11, "neighbours_A": {"Cu": [2.44, 2.57, 2.59, 2.64, 2.64, 2.75, 2.95, 3.0, 3.13, 3.21], "Ti": [2.56, 3.03, 3.14]}, "next_atom_beyond_those_A": 3.65, "Voronoi_volume_A3": 14.6, "Bader_charge_e": -0.5}, "top_over_its_two_ends_eV": {"r²SCAN": [0.12, 0.69]}, "top_over_the_lowest_form_eV": {"r²SCAN": 0.8}}], "lowest_route_along_[-101]": {"hops_in_a_repeat": 12, "repeat_A": {"[-101]": 2.53, "[1-21]": 4.38}, "highest_hop": 1, "migration_barrier_eV": {"r²SCAN": 0.8, "PBEsol": 0.8, "RPBE": 0.62}}, "lowest_route_along_[1-21]": {"hops_in_a_repeat": 12, "repeat_A": {"[-101]": 2.53, "[1-21]": 4.38}, "highest_hop": 1, "migration_barrier_eV": {"r²SCAN": 0.8, "PBEsol": 0.8, "RPBE": 0.62}}}, {"defect": "Te as an interstitial, or on a site beside an interstitial Cu atom", "not_calculated": "The learned potential put this defect's forms, and any routes that it found, over 1 eV above another's."}], "result": {"in the perfect crystal": {"carried_in_r²SCAN_by": "Te in place of Cu, with one Cu vacancy", "activation_energy_eV": {"r²SCAN": 1.54, "PBEsol": 1.66, "RPBE": 1.34}}, "along [-101]": {"carried_in_r²SCAN_by": "Te in place of Cu, with one Cu vacancy", "activation_energy_eV": {"r²SCAN": 0.93, "PBEsol": 1.08, "RPBE": 0.85}}, "along [1-21]": {"carried_in_r²SCAN_by": "Te in place of Cu, with one Cu vacancy", "activation_energy_eV": {"r²SCAN": 0.93, "PBEsol": 1.08, "RPBE": 0.85}}, "segregation_energy_eV_negative_if_bound": {"r²SCAN": -0.57, "PBEsol": -0.6, "RPBE": -0.6}, "easiest_top_over_the_lowest_state_in_the_perfect_crystal_eV": {"r²SCAN": 0.36, "PBEsol": 0.48, "RPBE": 0.25}, "easiest_direction_less_the_perfect_crystal_eV": {"r²SCAN": -0.61, "PBEsol": -0.57, "RPBE": -0.49}, "agreement": "The methods agree on the sign. In r²SCAN, PBEsol and RPBE the activation energy is lower along the interface. They span 0.12 eV, or 20% of the largest.", "with_the_segregation_energy_counted": {"about": "That difference plus the segregation energy is the change in the activation energy of the flux of Te, while it's dilute and in equilibrium with the perfect crystal. A strongly bound one soon fills its sites, and then gains less.", "easiest_direction_less_the_perfect_crystal_eV": {"r²SCAN": -1.17, "PBEsol": -1.18, "RPBE": -1.08}, "agreement": "The methods agree on the sign. In r²SCAN, PBEsol and RPBE that flux has a lower activation energy along the interface. They span 0.10 eV, or 8% of the largest."}, "log10_rates": {"about": "The common logarithm of (kT/h) exp(−E/kT), per second, with that activation energy as E. The prefactor is assumed, and entropies and correlation are left out, so it may be off by a few powers of ten.", "at_100_C": {"easiest direction": {"r²SCAN": 0.3, "PBEsol": -1.7, "RPBE": 1.4, "spread": 3.1}, "perfect crystal": {"r²SCAN": -7.9, "PBEsol": -9.5, "RPBE": -5.2, "spread": 4.3}}, "at_400_C": {"easiest direction": {"r²SCAN": 6.2, "PBEsol": 5.1, "RPBE": 6.8, "spread": 1.7}, "perfect crystal": {"r²SCAN": 1.6, "PBEsol": 0.7, "RPBE": 3.1, "spread": 2.4}}}}, "structures": {"of": "Te in place of Cu, with one Cu vacancy, at the interface, relaxed in r²SCAN", "cell_A": [[7.5849, 4.3791, 0.0], [-7.5849, 4.3791, 0.0], [0.0, 0.0, 24.2582]], "interface_at_z_A": 12.13, "symbols": "N N N Ti Ti Ti N N N Ti Ti Ti N N N Ti Ti Ti Cu Cu Cu Cu Cu Cu Cu Cu Cu Cu Cu Cu Ti Ti Ti N N N Ti Ti Ti N N N Ti Ti Ti Ti Ti Ti N N N Ti Ti Ti N N N Ti Ti Ti Ti Ti Ti N N N Ti Ti Ti N N N Ti Ti Ti Cu Cu Cu Cu Cu Cu Cu Cu Cu Cu Cu Cu Cu Cu Cu Cu Cu Cu Cu Cu Cu Cu Cu Cu Cu Cu Cu Cu Cu Cu Cu Cu Cu Cu Cu Cu Cu Cu Cu Cu Cu Cu Cu Cu Cu Cu Cu Cu Cu Cu Cu Cu Cu Cu Cu Cu Cu Cu Cu Cu Cu Cu Cu Cu Cu Cu Cu Cu Cu Cu Te", "lowest_form_A": [[-1.7, 2.94, 19.38], [0.83, 1.48, 19.42], [3.36, 0.02, 19.42], [2.54, 1.51, 20.56], [-2.52, 4.37, 20.56], [-0.04, 2.94, 20.56], [-4.22, 7.32, 19.38], [-1.7, 5.86, 19.42], [0.83, 4.4, 19.42], [0.01, 5.89, 20.56], [-5.05, 8.75, 20.56], [-2.57, 7.32, 20.56], [0.83, 7.32, 19.38], [3.36, 5.86, 19.42], [5.89, 4.4, 19.42], [5.06, 5.89, 20.56], [0.01, 8.75, 20.56], [2.49, 7.32, 20.56], [0.97, 2.94, 22.84], [2.03, 0.63, 22.84], [4.56, 0.86, 22.84], [-1.7, 2.94, 22.77], [-1.56, 7.32, 22.84], [-0.5, 5.01, 22.84], [2.03, 5.24, 22.84], [-4.22, 7.32, 22.77], [3.5, 7.32, 22.84], [4.56, 5.01, 22.84], [7.08, 5.24, 22.84], [0.83, 7.32, 22.77], [2.52, 1.51, 13.27], [-2.52, 4.37, 13.26], [-0.01, 2.98, 13.34], [-0.86, 1.49, 14.42], [1.66, 0.04, 14.41], [1.68, 2.95, 14.45], [3.36, 0.03, 15.64], [-1.7, 2.96, 15.67], [0.82, 1.48, 15.64], [-0.01, 0.03, 16.91], [-0.01, 2.95, 16.92], [2.52, 1.48, 16.92], [1.67, 2.94, 18.19], [-0.85, 1.48, 18.19], [1.68, 0.03, 18.18], [-0.01, 5.92, 13.27], [-5.05, 8.75, 13.25], [-2.56, 7.34, 13.26], [-3.38, 5.86, 14.41], [-0.86, 4.43, 14.44], [-0.86, 7.35, 14.41], [0.83, 4.42, 15.65], [-4.22, 7.33, 15.65], [-1.7, 5.87, 15.64], [-2.54, 4.41, 16.92], [-2.54, 7.32, 16.92], [-0.01, 5.87, 16.92], [-0.86, 7.32, 18.18], [-3.38, 5.86, 18.19], [-0.85, 4.41, 18.19], [5.02, 5.88, 13.34], [-0.01, 8.79, 13.15], [2.48, 7.34, 13.27], [1.68, 5.86, 14.41], [4.2, 4.4, 14.44], [4.18, 7.34, 14.44], [5.9, 4.41, 15.64], [0.83, 7.34, 15.64], [3.35, 5.87, 15.65], [2.52, 4.4, 16.92], [2.51, 7.33, 16.92], [5.04, 5.86, 16.92], [4.2, 7.32, 18.19], [1.68, 5.86, 18.19], [4.21, 4.41, 18.19], [2.14, 2.15, 0.65], [3.38, -0.02, 0.65], [0.83, -0.03, 0.65], [-0.4, 2.2, 0.65], [3.41, 1.41, 2.71], [2.14, 3.59, 2.71], [-0.39, 3.6, 2.7], [0.88, 1.41, 2.7], [-0.37, 0.64, 4.77], [-1.63, 2.84, 4.75], [0.9, 2.84, 4.76], [2.15, 0.65, 4.78], [0.92, -0.12, 6.86], [-0.34, 2.07, 6.82], [2.17, 2.08, 6.83], [3.44, -0.11, 6.82], [-0.28, 3.5, 8.82], [0.95, 1.3, 8.93], [3.42, 1.33, 8.88], [2.22, 3.52, 8.91], [1.18, 2.71, 11.06], [2.2, 0.44, 11.0], [-0.38, 6.53, 0.64], [0.86, 4.36, 0.65], [-1.7, 4.35, 0.65], [-2.93, 6.58, 0.65], [0.88, 5.79, 2.71], [-0.39, 7.97, 2.71], [-2.92, 7.98, 2.71], [-1.65, 5.79, 2.7], [-2.9, 5.02, 4.76], [-4.16, 7.22, 4.77], [-1.64, 7.21, 4.77], [-0.36, 5.03, 4.76], [-1.6, 4.27, 6.81], [-2.88, 6.44, 6.83], [-0.34, 6.46, 6.82], [0.94, 4.28, 6.82], [-2.84, 7.84, 8.91], [-1.58, 5.71, 8.87], [0.91, 5.72, 8.88], [-0.31, 7.91, 8.94], [-1.44, 7.06, 11.01], [-0.28, 4.86, 10.98], [-2.89, 5.06, 10.89], [-4.08, 7.11, 11.05], [4.67, 6.53, 0.64], [5.91, 4.36, 0.65], [3.36, 4.35, 0.65], [2.13, 6.58, 0.65], [5.94, 5.79, 2.7], [4.66, 7.97, 2.7], [2.14, 7.99, 2.71], [3.41, 5.79, 2.7], [2.17, 5.03, 4.76], [0.9, 7.22, 4.77], [3.43, 7.21, 4.76], [4.69, 5.02, 4.76], [3.46, 4.26, 6.83], [2.19, 6.45, 6.82], [4.71, 6.46, 6.8], [5.98, 4.24, 6.82], [2.21, 7.85, 8.91], [3.48, 5.68, 8.86], [5.98, 5.64, 8.81], [4.72, 7.92, 8.83], [3.57, 7.12, 10.99], [4.72, 4.73, 11.04], [2.19, 5.07, 10.9], [0.96, 7.15, 11.06], [-1.42, 2.51, 11.08]], "top_of_the_easiest_route_A": [[-1.7, 2.94, 19.38], [0.83, 1.48, 19.42], [3.36, 0.02, 19.42], [2.54, 1.51, 20.56], [-2.52, 4.37, 20.56], [-0.04, 2.94, 20.56], [-4.22, 7.32, 19.38], [-1.7, 5.86, 19.42], [0.83, 4.4, 19.42], [0.01, 5.89, 20.56], [-5.05, 8.75, 20.56], [-2.57, 7.32, 20.56], [0.83, 7.32, 19.38], [3.36, 5.86, 19.42], [5.89, 4.4, 19.42], [5.06, 5.89, 20.56], [0.01, 8.75, 20.56], [2.49, 7.32, 20.56], [0.97, 2.94, 22.84], [2.03, 0.63, 22.84], [4.56, 0.86, 22.84], [-1.7, 2.94, 22.77], [-1.56, 7.32, 22.84], [-0.5, 5.01, 22.84], [2.03, 5.24, 22.84], [-4.22, 7.32, 22.77], [3.5, 7.32, 22.84], [4.56, 5.01, 22.84], [7.08, 5.24, 22.84], [0.83, 7.32, 22.77], [2.59, 1.47, 13.27], [-2.51, 4.39, 13.26], [-0.03, 2.85, 13.34], [-0.85, 1.43, 14.48], [1.71, 0.01, 14.44], [1.7, 2.92, 14.42], [3.38, 0.0, 15.65], [-1.68, 2.93, 15.66], [0.86, 1.46, 15.66], [0.0, 0.0, 16.92], [0.0, 2.93, 16.92], [2.54, 1.48, 16.92], [1.68, 2.94, 18.19], [-0.84, 1.47, 18.19], [1.68, 0.02, 18.19], [0.06, 5.83, 13.27], [-5.03, 8.76, 13.28], [-2.5, 7.3, 13.12], [-3.34, 5.86, 14.41], [-0.82, 4.38, 14.42], [-0.83, 7.29, 14.4], [0.85, 4.38, 15.66], [-4.2, 7.31, 15.63], [-1.67, 5.85, 15.62], [-2.52, 4.39, 16.92], [-2.52, 7.3, 16.91], [0.0, 5.85, 16.92], [-0.85, 7.31, 18.19], [-3.37, 5.85, 18.18], [-0.84, 4.4, 18.19], [5.09, 5.86, 13.27], [0.03, 8.76, 13.31], [2.51, 7.3, 13.28], [1.71, 5.83, 14.45], [4.24, 4.38, 14.4], [4.22, 7.31, 14.42], [5.9, 4.37, 15.64], [0.86, 7.3, 15.65], [3.38, 5.85, 15.64], [2.54, 4.39, 16.91], [2.53, 7.31, 16.92], [5.06, 5.84, 16.92], [4.2, 7.32, 18.19], [1.68, 5.85, 18.18], [4.21, 4.4, 18.18], [2.07, 2.22, 0.65], [3.31, 0.06, 0.66], [0.75, 0.05, 0.65], [-0.47, 2.28, 0.65], [3.27, 1.55, 2.71], [2.0, 3.74, 2.7], [-0.53, 3.75, 2.7], [0.74, 1.55, 2.7], [-0.56, 0.85, 4.78], [-1.83, 3.04, 4.75], [0.69, 3.04, 4.75], [1.95, 0.85, 4.78], [0.65, 0.14, 6.86], [-0.61, 2.35, 6.82], [1.9, 2.34, 6.82], [3.17, 0.15, 6.84], [-0.7, 3.86, 8.8], [0.57, 1.61, 8.88], [3.1, 1.63, 8.91], [1.96, 3.86, 8.82], [1.68, 0.94, 10.99], [-0.85, 0.86, 11.07], [-1.93, 3.11, 11.04], [-0.46, 6.6, 0.66], [0.78, 4.44, 0.65], [-1.78, 4.43, 0.64], [-3.0, 6.66, 0.65], [0.75, 5.93, 2.71], [-0.53, 8.11, 2.73], [-3.05, 8.12, 2.72], [-1.8, 5.92, 2.7], [-3.11, 5.23, 4.76], [-4.37, 7.42, 4.76], [-1.83, 7.41, 4.78], [-0.57, 5.24, 4.76], [-1.88, 4.54, 6.78], [-3.17, 6.73, 6.81], [-0.61, 6.72, 6.86], [0.66, 4.55, 6.82], [-3.16, 8.19, 8.91], [-1.98, 6.04, 8.83], [0.59, 6.05, 8.94], [-0.67, 8.19, 9.01], [-1.08, 5.86, 11.02], [-3.35, 5.42, 11.02], [-4.36, 7.52, 11.02], [4.6, 6.6, 0.65], [5.84, 4.43, 0.66], [3.28, 4.43, 0.65], [2.06, 6.66, 0.65], [5.8, 5.92, 2.72], [4.53, 8.11, 2.71], [2.0, 8.12, 2.72], [3.27, 5.92, 2.71], [1.96, 5.23, 4.77], [0.7, 7.42, 4.79], [3.22, 7.42, 4.77], [4.5, 5.23, 4.78], [3.2, 4.55, 6.82], [1.92, 6.72, 6.85], [4.46, 6.73, 6.82], [5.72, 4.52, 6.86], [1.86, 8.2, 8.94], [3.16, 6.06, 8.88], [5.66, 6.01, 8.9], [4.44, 8.24, 8.87], [3.28, 7.68, 10.95], [4.34, 5.26, 10.96], [2.01, 5.73, 11.07], [0.58, 7.59, 11.09], [0.64, 3.71, 11.02]]}, "notes_on_the_results": {"doubts": ["For Te in place of Cu, with one Cu vacancy, at the interface: in this narrow cell it can travel through its periodic image, by a closed row of displaced atoms or by leaving a part of itself behind, which is no lone defect's route. Such forms, and the hops whose proposed paths do so, were set aside. "]}, "run_times": ["search for forms and paths on the learned potential PET-MAD, 23 runs (107 to 147 atoms): 1 to 4,133 s each on 8 vCPUs (AMD EPYC, AMD EPYC 9755, Intel Xeon).", "search for forms and paths on the learned potential PET-MAD, 4 runs (146 to 148 atoms): 57 to 2,088 s each on 16 vCPUs (AMD EPYC, AMD EPYC 9755, Intel Xeon).", "force constants on the learned potential PET-MAD, from which DFT's optimiser starts, 11 runs (146 to 147 atoms): 43 to 412 s each on 8 vCPUs (AMD EPYC, AMD EPYC 9755, Intel Xeon).", "r²SCAN relaxations of forms, paths and saddles in the DFT code, 17 runs (146 to 147 atoms): 10 to 263 s each on one H100.", "r²SCAN single point, with a search for lower electronic states, in the DFT code, 12 runs (107 to 147 atoms): 40 to 62 s each on one H100.", "PBEsol stresses of the perfect crystal, for its lattice, in the DFT code (1 atoms): 4 s on 16 vCPUs (AMD EPYC).", "PBEsol single point, with a search for lower electronic states, in the DFT code, 8 runs (107 to 147 atoms): 25 to 38 s each on one H100.", "RPBE stresses of the perfect crystal, for its lattice, in the DFT code (1 atoms): 5 s on 16 vCPUs (AMD EPYC).", "RPBE single point, with a search for lower electronic states, in the DFT code, 8 runs (107 to 147 atoms): 25 to 36 s each on one H100.", "r²SCAN single point, with a search for lower electronic states, in the DFT code (147 atoms): 46 s on one H200.", "PBEsol single point, with a search for lower electronic states, in the DFT code (147 atoms): 26 s on one H200.", "RPBE single point, with a search for lower electronic states, in the DFT code (147 atoms): 28 s on one H200.", "r²SCAN relaxations of forms, paths and saddles in the DFT code, 5 runs (107 to 108 atoms): 264 to 746 s each on 8 vCPUs (AMD EPYC 9755)."]}